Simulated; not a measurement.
{"formula": "Sc3Zr", "space_group": "Pmmn", "property": "relaxed structure and formation energy", "method": {"name": "r²SCAN", "program": "dft", "known_error": "On alloys and other crystals with few anions or none in our tests, it missed measured formation enthalpies by 0.05 eV per atom and volumes by 1.5% on average. Its competing phases and elements may have used any of our builds. Put on one zero, their energies agreed within 0.13 meV per atom in nine of ten, but about one magnetic run in fifty ended in another state."}, "notes": ["A learned potential took the relaxation's first steps, and DFT finished it. No distortion of lower symmetry was looked for, except any that an order of spins or orbitals brings, so the crystal may be unstable against one.", "The hull is built from a list of measured and predicted phases of these elements, in the same method. Most of those were relaxed by a learned potential and then loosely by DFT, which in a few left the potential's cell as it was.", "In our tests the cohesive energies of 22 transition metals missed by 0.4 eV per atom on average, and a compound carries its elements' errors in proportion.", "The states at the Fermi level are averaged over about 0.1 eV.", "A label such as Sc1 counts that element's sites, in the structure's order.", "The formation energy is relative to hcp Sc (ferromagnetic in r²SCAN, unlike the real metal; the moments lower that metal by about 40 meV per Sc atom) and ω-Zr (lower in r²SCAN than its usual form).", "Our list of phases has no other structure of this formula, so none was compared.", "r²SCAN can give a metal moments that are too large, or that the real one lacks, and can choose the wrong order."], "values": {"formation_energy_eV_per_atom": 0.023, "energy_above_hull_meV_per_atom": 29, "cohesive_energy_eV_per_atom": 4.42, "band_gap_eV": 0.0, "states_at_fermi_level_per_eV_per_atom": 1.29, "unenhanced_sommerfeld_coefficient_mJ_per_K2_per_mol_of_atoms": 3.05, "density_g_per_cm3": 3.87, "volume_Å3_per_atom": 24.28, "magnetic_order": "ferromagnetic", "kind_of_order_is_decided_in_this_method": true, "net_moment_μB_per_formula_unit": 1.05, "dimensions_of_bonding": 3, "is_polar": false, "nearest_neighbours_Å": {"Sc–Zr": 3.19, "Sc–Sc": 3.21}, "neighbours": {"Sc1": "4 Zr (2 at 3.19 and 2 at 3.29 Å) and 8 Sc (4 at 3.21, 2 at 3.28 and 2 at 3.32 Å) [anticuboctahedron]", "Sc2": "8 Sc at 3.21 to 3.32 Å and 4 Zr (2 at 3.21, 1 at 3.29 and 1 at 3.31 Å) [anticuboctahedron]", "Zr": "12 Sc at 3.19 to 3.31 Å [anticuboctahedron]"}, "lowest_mixture_of_other_formulas": [{"formula": "Sc", "share_of_atoms": 0.719}, {"formula": "ScZr8", "space_group": "P6/mmm", "share_of_atoms": 0.281, "formation_energy_eV_per_atom": -0.02, "structure_is_by_analogy": true}], "energy_above_that_mixture_meV_per_atom": 29}, "structure": {"origin_choice": 2, "cell": {"a": 5.164, "b": 6.578, "c": 5.717}, "sites": [["Sc", "2a", 0.25, 0.25, 0.1618], ["Sc", "4e", 0.25, 0.5005, 0.6664], ["Zr", "2b", 0.25, 0.75, 0.1644]], "relaxed_in": "r²SCAN", "before_relaxation": {"source": "a calculated one from the Open Quantum Materials Database", "space_group": "Pmmn", "origin_choice": 2, "cell": {"a": 5.102, "b": 6.537, "c": 5.671}, "sites": [["Sc", "2a", 0.25, 0.25, 0.1629], ["Sc", "4e", 0.25, 0.5014, 0.6664], ["Zr", "2b", 0.25, 0.75, 0.1655]]}}, "notes_on_the_results": {"notes": ["The relaxed crystal is itself among the listed phases, one from OQMD."]}, "run_times": {"relaxation_and_ground_state": ["The learned potential PET-MAD, first guess at the structure, which DFT may not use (8 atoms): 13 s on 4 vCPUs (Intel Xeon).", "r²SCAN single point, 7 runs (8 atoms): from 12 s (48 k-points, spin-polarised) to 58 s (160 k-points, spin-polarised, light settings) on 4 vCPUs (Intel Xeon), summing to 2.9 min.", "r²SCAN single point, 8 runs (spin-polarised): from 15 s (16 atoms, 80 k-points, light settings) to 62 s (16 atoms, 252 k-points) on 16 vCPUs (Intel Xeon), summing to 3.6 min.", "r²SCAN relaxation, 2 runs (spin-polarised, 5 steps): 27 s (8 atoms, 200 k-points) and 2.0 min (16 atoms, 252 k-points) on 16 vCPUs (Intel Xeon).", "r²SCAN single point, 3 runs (16 atoms, 90 k-points, spin-polarised, light settings): 57 s to 1.8 min each on 16 vCPUs (Intel Xeon), summing to 3.8 min.", "r²SCAN single point with band energies (8 atoms, 504 k-points, bands at 210 k-points, spin-polarised): 33 s on 16 vCPUs (Intel Xeon).", "Together these used 3.0 vCPU-hours."]}}